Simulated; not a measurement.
{"subject": "Diffusion of Hf along the Σ5 (210)[001] symmetric tilt boundary of Cu (fcc)", "series": ["Solutes and the host's own atoms diffusing along the Σ5 (210)[001] symmetric tilt boundary of Cu (fcc), in which the moving element changes", "Diffusion of Hf along grain boundaries of Cu (fcc), in which the boundary changes", "Diffusion of Hf along the Σ5 (210)[001] symmetric tilt boundary of metals, in which the host changes"], "method": "Plane-wave PAW r²SCAN, at a cutoff of 450 eV, with no spin–orbit coupling, zero-point energy, tunnelling or entropy. The periodic cell has 180 sites and one defect, 8.8 Å from its images. Its size is fixed, as are the atoms at its second boundary, 12.3 Å away. The perfect crystal's cell has 108 sites, and meshes that are about as dense. A learned potential proposed the defect's forms and the hops between them, some of several atoms at once, within about 4.5 Å of the boundary. An optimiser of ours then relaxed on r²SCAN's forces the forms that might be lowest, and the forms and saddles of the lowest routes, aiming at 0.03 eV/Å, on 4 k-points and with a Gaussian smearing of 0.25 eV. Those runs had no spin. It passed by those of the host's hops that the potential, corrected by the case's DFT results, put about 0.3 eV or more under their route's top. Hops in which atoms pass from site to site in a ring round the cell were left out. Each relaxed hop was traced from end to end, in steps that move no atom by more than about 1 Å, so a short one may have no points but its ends and its top. No frequencies were calculated. Each energy is a single point on 27 k-points, with a search for lower electronic states, extrapolated from a smearing of 0.15 eV. There the program solves a few k-points and interpolates to the rest, and the search's trials take a coarser mesh. The other methods are such single points on r²SCAN's deciding structures, on 27 k-points, scaled to their own volume of Cu: PBEsol (360 eV, lengths × 0.9964) and RPBE (360 eV, lengths × 1.0269). Lengths, charges and moments are r²SCAN's. A route is a chain of hops that carries Hf on without end, at least partly along the named direction, and its migration barrier is its highest point over that defect's lowest form. A guest and its vacancy or extra atom travel together, within about half the cell's width, so routes on which they part are left out. Each activation energy counts from the lowest state in its own cell, so where the boundary binds the mover it can have a higher one than the crystal and still carry more. An activation energy adds the cost of forming that defect from the lowest state of Hf in the same cell, with the host's atoms taken from or given to the perfect crystal.", "known_errors": "In random cases without a gap, a second search, twice as hard and on another potential, changed the easiest direction's value by 0.03 eV on average (2% of the mean value), and by over 0.1 eV in 4 of 32, and the other direction's by 0.02 eV on average (1% of the mean value), and by over 0.1 eV in 3 of 32. In tests, mostly of metals' grain boundaries, a new search in a cell of about twice the area changed the easiest direction's value by 0.15 eV on average (8% of the mean value), and by over 0.1 eV in 7 of 12, and the other direction's by 0.13 eV on average (6% of the mean value), and by over 0.1 eV in 3 of 11. One ordered boundary or interface at 0 K isn't a real one, which is more disordered and has many routes.", "lab_check": "This sort missed its lab check, of activation energies in metals. Differences between guests in one metal were off by 0.41 eV, or 148% of their measured size. Differences between metals' self-diffusion were off by 0.50 eV, or 54% of their measured size. Most guests' measurements are of the triple product, which includes segregation, and were compared with the route's top over the guest in the perfect crystal. The median of three of our higher-energy boundaries stood for a polycrystal. Each was taken in its easiest direction, though a real polycrystal needs the harder ones too.", "clean_boundary": {"method": "r²SCAN", "crystal": "fcc", "sigma": 5, "disorientation_deg": 36.87, "energy_J_m2": 0.999, "excess_volume_A": 0.35, "work_of_separation_J_m2": 2.86, "roomiest_hole_radius_A": 2.02, "roomiest_hole_radius_in_the_bulk_A": 1.79, "repeat_in_coincidence_cells": 1, "found_by": "A search of 1,082 trials on interatomic potentials, ranked by the learned PET-MAD, varied the grains' slide, the boundary's number of atoms and its repeat, at the crystal's composition. r²SCAN relaxed the lowest candidates, and this is the lowest of those that ended soundly, or the simplest that ties with it."}, "doubts": ["Some of these results are doubtful; see the notes after them."], "in_the_perfect_crystal": [{"defect": "Hf on a site", "searched": {"PET-MAD": {"starts": 5, "forms": 1}, "r²SCAN": {"forms": 1}}, "forms": [{"form": "A", "Hf": {"neighbours_A": {"Cu": [2.62, 2.62, 2.62, 2.62, 2.62, 2.62, 2.62, 2.62, 2.62, 2.62, 2.62, 2.62]}, "next_atom_beyond_those_A": 3.56, "Voronoi_volume_A3": 12.7, "from_the_nearest_Cu_site_A": 0.0, "Bader_charge_e": 1.55}, "over_the_lowest_form_eV": {"r²SCAN": 0.0}}], "lowest_form_over_the_lowest_state_of_Hf_here_eV": {"r²SCAN": 0.0, "PBEsol": 0.0, "RPBE": 0.0}}, {"defect": "Hf in place of Cu, with one Cu vacancy", "searched": {"PET-MAD": {"starts": 20, "forms": 6, "paths": 10}, "r²SCAN": {"forms": 2, "paths": 2, "further_tops_looked_at": 1}}, "forms": [{"form": "A", "Hf": {"neighbours_A": {"Cu": [2.57, 2.57, 2.57, 2.57, 2.62, 2.62, 2.71, 2.71, 2.71, 2.71, 2.78]}, "next_atom_beyond_those_A": 3.29, "Voronoi_volume_A3": 14.3, "from_the_nearest_Cu_site_A": 0.28, "Bader_charge_e": 1.59}, "emptiest_Cu_site_before_it_was_emptied": {"neighbours_A": {"Cu": [2.53, 2.53, 2.53, 2.53, 2.53, 2.53, 2.53, 2.53, 2.53, 2.53, 2.53, 2.53]}, "next_atom_beyond_those_A": 3.58, "Voronoi_volume_A3": 11.4}, "nearest_atom_to_that_site_now_A": 2.25, "Hf_to_that_A": 2.25, "over_the_lowest_form_eV": {"r²SCAN": 0.0}}, {"form": "B", "Hf": {"neighbours_A": {"Cu": [2.61, 2.62, 2.62, 2.62, 2.62, 2.62, 2.62, 2.63, 2.63, 2.63, 2.63, 2.63]}, "next_atom_beyond_those_A": 3.55, "Voronoi_volume_A3": 12.8, "from_the_nearest_Cu_site_A": 0.02, "Bader_charge_e": 1.55}, "emptiest_Cu_site_before_it_was_emptied": {"neighbours_A": {"Cu": [2.53, 2.53, 2.53, 2.53, 2.53, 2.53, 2.53, 2.53, 2.53, 2.53, 2.53, 2.53]}, "next_atom_beyond_those_A": 3.58, "Voronoi_volume_A3": 11.4}, "nearest_atom_to_that_site_now_A": 2.43, "Hf_to_that_A": 4.36, "over_the_lowest_form_eV": {"r²SCAN": 0.16}}], "lowest_form_over_the_lowest_state_of_Hf_here_eV": {"r²SCAN": 0.95, "PBEsol": 1.04, "RPBE": 0.87}, "main_hops": [{"hop": 1, "between_forms": ["A", "A"], "atoms_that_move_A": [["Hf", 1.96]], "Hf_at_the_top": {"neighbours_A": {"Cu": [2.48, 2.49, 2.49, 2.49, 2.79, 2.79, 2.79, 2.79]}, "next_atom_beyond_those_A": 3.27, "Voronoi_volume_A3": 15.6, "Bader_charge_e": 1.63}, "top_over_its_two_ends_eV": {"r²SCAN": [0.41, 0.41]}, "top_over_the_lowest_form_eV": {"r²SCAN": 0.41}}, {"hop": 2, "between_forms": ["A", "B"], "atoms_that_move_A": [["Cu", 2.41]], "Cu_at_the_top": {"neighbours_A": {"Cu": [2.33, 2.34, 2.34, 2.35]}, "next_atom_beyond_those_A": 2.68, "Voronoi_volume_A3": 14.4, "Bader_charge_e": 0.01}, "top_over_its_two_ends_eV": {"r²SCAN": [0.69, 0.53]}, "top_over_the_lowest_form_eV": {"r²SCAN": 0.69}}], "lowest_route_in_any_direction": {"hops_in_a_repeat": 7, "repeat_A": 2.53, "highest_hop": 2, "migration_barrier_eV": {"r²SCAN": 0.69, "PBEsol": 0.7, "RPBE": 0.58}}}, {"defect": "Hf as an interstitial, or on a site beside an interstitial Cu atom", "not_calculated": "The learned potential put this defect's forms, and any routes that it found, over 1 eV above another's."}], "at_the_boundary": [{"defect": "Hf on a site", "searched": {"PET-MAD": {"starts": 22, "forms": 6}, "r²SCAN": {"forms": 2}}, "forms": [{"form": "A", "Hf": {"height_A": 1.21, "neighbours_A": {"Cu": [2.59, 2.59, 2.65, 2.68, 2.69, 2.73, 2.8, 2.82, 2.89, 2.9, 2.94, 3.04, 3.04, 3.04, 3.05]}, "next_atom_beyond_those_A": 3.52, "Voronoi_volume_A3": 14.7, "from_the_nearest_Cu_site_A": 0.54, "Bader_charge_e": 1.68}, "over_the_lowest_form_eV": {"r²SCAN": 0.0}}, {"form": "B", "Hf": {"height_A": 0.0, "neighbours_A": {"Cu": [2.68, 2.68, 2.69, 2.69, 2.72, 2.73, 2.73, 2.73, 2.73, 2.73, 2.76, 2.76]}, "next_atom_beyond_those_A": 3.44, "Voronoi_volume_A3": 14.7, "from_the_nearest_Cu_site_A": 0.01, "Bader_charge_e": 1.65}, "over_the_lowest_form_eV": {"r²SCAN": 0.07}}]}, {"defect": "Hf in place of Cu, with one Cu vacancy", "searched": {"PET-MAD": {"starts": 219, "forms": 145, "paths": 272}, "r²SCAN": {"forms": 21, "paths": 17, "further_tops_looked_at": 5}}, "forms": [{"form": "A", "Hf": {"height_A": 0.0, "neighbours_A": {"Cu": [2.67, 2.69, 2.72, 2.81, 2.82, 2.82, 2.83, 2.83, 2.83, 3.04, 3.04, 3.05, 3.05, 3.3, 3.3]}, "next_atom_beyond_those_A": 3.74, "Voronoi_volume_A3": 16.0, "from_the_nearest_Cu_site_A": 1.13, "Bader_charge_e": 1.66}, "emptiest_Cu_site_before_it_was_emptied": {"height_A": 1.13, "neighbours_A": {"Cu": [2.27, 2.4, 2.44, 2.44, 2.45, 2.45, 2.47, 2.62, 2.62, 2.7]}, "next_atom_beyond_those_A": 3.44, "Voronoi_volume_A3": 11.8}, "nearest_atom_to_that_site_now_A": 1.13, "Hf_to_that_A": 1.13, "over_the_lowest_form_eV": {"r²SCAN": 0.0}}, {"form": "B", "Hf": {"height_A": 1.22, "neighbours_A": {"Cu": [2.63, 2.64, 2.68, 2.7, 2.7, 2.79, 2.79, 2.83, 2.88, 2.92, 2.99, 2.99, 3.1, 3.11]}, "next_atom_beyond_those_A": 3.34, "Voronoi_volume_A3": 15.4, "from_the_nearest_Cu_site_A": 0.51, "Bader_charge_e": 1.7}, "emptiest_Cu_site_before_it_was_emptied": {"height_A": 1.13, "neighbours_A": {"Cu": [2.27, 2.4, 2.44, 2.44, 2.45, 2.45, 2.47, 2.62, 2.62, 2.7]}, "next_atom_beyond_those_A": 3.44, "Voronoi_volume_A3": 11.8}, "nearest_atom_to_that_site_now_A": 1.57, "Hf_to_that_A": 2.64, "host_atoms_well_off_their_sites": 1, "over_the_lowest_form_eV": {"r²SCAN": 0.49}}, {"form": "C", "Hf": {"height_A": 1.1, "neighbours_A": {"Cu": [2.65, 2.67, 2.67, 2.72, 2.78, 2.78, 2.78, 2.79, 2.83, 2.94, 3.04, 3.07, 3.14, 3.17, 3.25]}, "next_atom_beyond_those_A": 3.53, "Voronoi_volume_A3": 15.9, "from_the_nearest_Cu_site_A": 0.71, "Bader_charge_e": 1.69}, "emptiest_Cu_site_before_it_was_emptied": {"height_A": 0.0, "neighbours_A": {"Cu": [2.6, 2.6, 2.6, 2.6, 2.62, 2.62, 2.62, 2.62, 2.65, 2.65, 2.7, 2.7]}, "next_atom_beyond_those_A": 3.55, "Voronoi_volume_A3": 13.3}, "nearest_atom_to_that_site_now_A": 2.18, "Hf_to_that_A": 2.18, "host_atoms_well_off_their_sites": 2, "over_the_lowest_form_eV": {"r²SCAN": 1.35}}, {"form": "D", "Hf": {"height_A": 0.06, "neighbours_A": {"Cu": [2.64, 2.69, 2.69, 2.72, 2.72, 2.72, 2.73, 2.74, 2.74, 2.76, 2.76]}, "next_atom_beyond_those_A": 3.47, "Voronoi_volume_A3": 15.9, "from_the_nearest_Cu_site_A": 0.11, "Bader_charge_e": 1.65}, "emptiest_Cu_site_before_it_was_emptied": {"height_A": 1.67, "neighbours_A": {"Cu": [2.45, 2.45, 2.47, 2.53, 2.53, 2.59, 2.6, 2.6, 2.6, 2.61, 2.61]}, "next_atom_beyond_those_A": 3.34, "Voronoi_volume_A3": 12.5}, "nearest_atom_to_that_site_now_A": 2.24, "Hf_to_that_A": 2.49, "over_the_lowest_form_eV": {"r²SCAN": 1.37}}], "lowest_form_over_the_lowest_state_of_Hf_here_eV": {"r²SCAN": 0.0, "PBEsol": 0.0, "RPBE": 0.0}, "main_hops": [{"hop": 1, "between_forms": ["one that isn't listed", "one that isn't listed"], "atoms_that_move_A": [["Hf", 1.94]], "Hf_at_the_top": {"height_A": 0.52, "neighbours_A": {"Cu": [2.56, 2.59, 2.64, 2.65, 2.74, 2.78, 2.82, 2.84, 2.92, 3.15]}, "next_atom_beyond_those_A": 3.29, "Voronoi_volume_A3": 16.6, "Bader_charge_e": 1.66}, "top_over_the_lowest_form_eV": {"r²SCAN": 1.62}}, {"hop": 2, "between_forms": ["C", "D"], "atoms_that_move_A": [["Hf", 2.07], ["Cu", 1.38], ["Cu", 0.81]], "Hf_at_the_top": {"height_A": 0.51, "neighbours_A": {"Cu": [2.54, 2.56, 2.63, 2.66, 2.73, 2.78, 2.83, 2.84, 2.93, 3.15]}, "next_atom_beyond_those_A": 3.33, "Voronoi_volume_A3": 16.6, "Bader_charge_e": 1.66}, "top_over_its_two_ends_eV": {"r²SCAN": [0.32, 0.3]}, "top_over_the_lowest_form_eV": {"r²SCAN": 1.67}}, {"hop": 3, "between_forms": ["one that isn't listed", "one that isn't listed"], "atoms_that_move_A": [["Cu", 2.81], ["Hf", 1.96], ["Cu", 1.63], ["Cu", 0.97], ["Cu", 0.81]], "Hf_at_the_top": {"height_A": 0.95, "neighbours_A": {"Cu": [2.41, 2.57, 2.58, 2.63, 2.63, 2.66, 2.73, 2.75, 2.87, 2.88, 3.06]}, "next_atom_beyond_those_A": 3.15, "Voronoi_volume_A3": 14.3, "Bader_charge_e": 1.56}, "top_over_the_lowest_form_eV": {"r²SCAN": 1.75}}, {"hop": 4, "between_forms": ["one that isn't listed", "A"], "atoms_that_move_A": [["Cu", 2.64], ["Cu", 2.18], ["Hf", 0.86]], "Hf_at_the_top": {"height_A": 0.77, "neighbours_A": {"Cu": [2.4, 2.59, 2.59, 2.62, 2.67, 2.7, 2.71, 2.74, 2.75, 2.75]}, "next_atom_beyond_those_A": 3.23, "Voronoi_volume_A3": 14.2, "Bader_charge_e": 1.57}, "top_over_the_lowest_form_eV": {"r²SCAN": 1.8}}, {"hop": 5, "between_forms": ["A", "B"], "atoms_that_move_A": [["Hf", 2.88], ["Cu", 2.71], ["Cu", 2.7], ["Cu", 2.68], ["Cu", 2.18], ["Cu", 0.88]], "Hf_at_the_top": {"height_A": 1.11, "neighbours_A": {"Cu": [2.47, 2.49, 2.55, 2.6, 2.64, 2.68, 2.7, 2.82, 2.98, 3.01, 3.09]}, "next_atom_beyond_those_A": 3.29, "Voronoi_volume_A3": 14.7, "Bader_charge_e": 1.56}, "top_over_its_two_ends_eV": {"r²SCAN": [1.83, 1.34]}, "top_over_the_lowest_form_eV": {"r²SCAN": 1.83}}], "lowest_route_along_[001]": {"hops_in_a_repeat": 14, "repeat_A": {"[001]": 3.58, "[1-20]": 0.0}, "highest_hop": 2, "migration_barrier_eV": {"r²SCAN": 1.67, "PBEsol": 1.76, "RPBE": 1.43}}, "lowest_route_along_[1-20]": {"hops_in_a_repeat": 5, "repeat_A": {"[001]": 1.79, "[1-20]": 4.0}, "highest_hop": 5, "migration_barrier_eV": {"r²SCAN": 1.83, "PBEsol": 1.88, "RPBE": 1.52}}}, {"defect": "Hf as an interstitial, or on a site beside an interstitial Cu atom", "searched": {"PET-MAD": {"starts": 152, "forms": 65, "paths": 338}, "r²SCAN": {"forms": 10, "paths": 5, "further_tops_looked_at": 4}}, "forms": [{"form": "A", "Hf": {"height_A": 0.0, "neighbours_A": {"Cu": [2.69, 2.69, 2.7, 2.7, 2.71, 2.75, 2.76, 2.77, 2.77, 2.79, 2.8, 2.83, 2.83]}, "next_atom_beyond_those_A": 3.44, "Voronoi_volume_A3": 14.8, "from_the_nearest_Cu_site_A": 0.03, "Bader_charge_e": 1.69}, "Cu_atom_farthest_off_a_site": {"height_A": 0.0, "neighbours_A": {"Cu": [2.31, 2.31, 2.33, 2.33, 2.34, 2.36, 2.36, 2.58, 2.81, 2.83], "Hf": [2.71]}, "next_atom_beyond_those_A": 3.72, "Voronoi_volume_A3": 10.6, "from_the_nearest_Cu_site_A": 1.95}, "Hf_to_that_A": 2.71, "host_atoms_well_off_their_sites": 1, "over_the_lowest_form_eV": {"r²SCAN": 0.0}}, {"form": "B", "Hf": {"height_A": 0.0, "neighbours_A": {"Cu": [2.68, 2.69, 2.7, 2.7, 2.7, 2.76, 2.76, 2.76, 2.76, 2.79, 2.8, 2.83, 2.83]}, "next_atom_beyond_those_A": 3.46, "Voronoi_volume_A3": 14.8, "from_the_nearest_Cu_site_A": 0.04, "Bader_charge_e": 1.69}, "Cu_atom_farthest_off_a_site": {"height_A": 0.01, "neighbours_A": {"Cu": [2.31, 2.31, 2.33, 2.33, 2.34, 2.36, 2.36, 2.59, 2.83, 2.84], "Hf": [2.7]}, "next_atom_beyond_those_A": 3.71, "Voronoi_volume_A3": 10.6, "from_the_nearest_Cu_site_A": 1.97}, "Hf_to_that_A": 2.7, "host_atoms_well_off_their_sites": 1, "over_the_lowest_form_eV": {"r²SCAN": 0.05}}, {"form": "C", "Hf": {"height_A": 1.2, "neighbours_A": {"Cu": [2.6, 2.67, 2.68, 2.71, 2.73, 2.75, 2.77, 2.81, 2.87, 2.91, 2.94, 2.94, 2.97, 3.08, 3.09, 3.18]}, "next_atom_beyond_those_A": 3.56, "Voronoi_volume_A3": 14.8, "from_the_nearest_Cu_site_A": 0.63, "Bader_charge_e": 1.7}, "Cu_atom_farthest_off_a_site": {"height_A": 0.12, "neighbours_A": {"Cu": [2.26, 2.27, 2.36, 2.37, 2.38, 2.4, 2.49, 2.52, 2.52, 2.53]}, "next_atom_beyond_those_A": 3.12, "Voronoi_volume_A3": 10.6, "from_the_nearest_Cu_site_A": 1.69}, "Hf_to_that_A": 4.72, "host_atoms_well_off_their_sites": 3, "over_the_lowest_form_eV": {"r²SCAN": 0.05}}, {"form": "D", "Hf": {"height_A": 0.1, "neighbours_A": {"Cu": [2.59, 2.6, 2.62, 2.71, 2.73, 2.76, 2.78, 2.78, 2.79, 2.87, 2.88, 2.91, 3.02]}, "next_atom_beyond_those_A": 3.38, "Voronoi_volume_A3": 15.1, "from_the_nearest_Cu_site_A": 0.42, "Bader_charge_e": 1.67}, "Cu_atom_farthest_off_a_site": {"height_A": 0.01, "neighbours_A": {"Cu": [2.26, 2.26, 2.36, 2.37, 2.38, 2.39, 2.46, 2.52], "Hf": [2.59]}, "next_atom_beyond_those_A": 2.91, "Voronoi_volume_A3": 10.9, "from_the_nearest_Cu_site_A": 1.91}, "Hf_to_that_A": 2.59, "host_atoms_well_off_their_sites": 2, "over_the_lowest_form_eV": {"r²SCAN": 1.05}}, {"form": "E", "Hf": {"height_A": 0.93, "neighbours_A": {"Cu": [2.46, 2.52, 2.55, 2.56, 2.63, 2.67, 2.67, 2.73, 2.77, 2.86, 2.92]}, "next_atom_beyond_those_A": 3.13, "Voronoi_volume_A3": 13.8, "from_the_nearest_Cu_site_A": 0.42, "Bader_charge_e": 1.56}, "Cu_atom_farthest_off_a_site": {"height_A": 0.1, "neighbours_A": {"Cu": [2.23, 2.27, 2.38, 2.39, 2.44, 2.44, 2.51, 2.59], "Hf": [2.55]}, "next_atom_beyond_those_A": 3.04, "Voronoi_volume_A3": 11.1, "from_the_nearest_Cu_site_A": 1.74}, "Hf_to_that_A": 2.55, "host_atoms_well_off_their_sites": 1, "over_the_lowest_form_eV": {"r²SCAN": 1.2}}], "main_hops": [{"hop": 1, "between_forms": ["one that isn't listed", "one that isn't listed"], "atoms_that_move_A": [["Hf", 2.21], ["Cu", 2.04], ["Cu", 1.99]], "Hf_at_the_top": {"height_A": 0.35, "neighbours_A": {"Cu": [2.61, 2.64, 2.65, 2.68, 2.68, 2.69, 2.75, 2.77, 2.89, 3.06, 3.1, 3.11, 3.24, 3.24]}, "next_atom_beyond_those_A": 3.51, "Voronoi_volume_A3": 15.5, "Bader_charge_e": 1.64}, "top_over_the_lowest_form_eV": {"r²SCAN": 1.52}}, {"hop": 2, "between_forms": ["one that isn't listed", "one that isn't listed"], "atoms_that_move_A": [["Cu", 1.71], ["Cu", 1.66], ["Cu", 1.3], ["Cu", 0.94]], "Cu_at_the_top": {"height_A": 0.0, "neighbours_A": {"Cu": [2.26, 2.26, 2.41, 2.41, 2.45, 2.52, 2.57, 2.58, 2.88, 2.89, 2.93]}, "next_atom_beyond_those_A": 3.34, "Voronoi_volume_A3": 12.0, "Bader_charge_e": 0.0}, "top_over_the_lowest_form_eV": {"r²SCAN": 1.58}}, {"hop": 3, "between_forms": ["D", "E"], "atoms_that_move_A": [["Hf", 2.19], ["Cu", 2.03], ["Cu", 0.86]], "Hf_at_the_top": {"height_A": 0.62, "neighbours_A": {"Cu": [2.4, 2.49, 2.57, 2.68, 2.74, 2.76, 2.79, 2.88, 2.9]}, "next_atom_beyond_those_A": 3.08, "Voronoi_volume_A3": 15.2, "Bader_charge_e": 1.63}, "top_over_its_two_ends_eV": {"r²SCAN": [0.57, 0.41]}, "top_over_the_lowest_form_eV": {"r²SCAN": 1.61}}], "lowest_route_along_[001]": {"hops_in_a_repeat": 11, "repeat_A": {"[001]": 1.79, "[1-20]": 4.0}, "highest_hop": 3, "migration_barrier_eV": {"r²SCAN": 1.61, "PBEsol": 1.64, "RPBE": 1.44}}, "lowest_route_along_[1-20]": {"hops_in_a_repeat": 11, "repeat_A": {"[001]": 1.79, "[1-20]": 4.0}, "highest_hop": 3, "migration_barrier_eV": {"r²SCAN": 1.61, "PBEsol": 1.64, "RPBE": 1.44}}}], "result": {"in the perfect crystal": {"carried_in_r²SCAN_by": "Hf in place of Cu, with one Cu vacancy", "activation_energy_eV": {"r²SCAN": 1.65, "PBEsol": 1.75, "RPBE": 1.45}}, "along [001]": {"carried_in_r²SCAN_by": "Hf in place of Cu, with one Cu vacancy", "activation_energy_eV": {"r²SCAN": 1.67, "PBEsol": 1.76, "RPBE": 1.43}}, "along [1-20]": {"carried_in_r²SCAN_by": "Hf in place of Cu, with one Cu vacancy", "activation_energy_eV": {"r²SCAN": 1.83, "PBEsol": 1.88, "RPBE": 1.52}}, "segregation_energy_eV_negative_if_bound": {"r²SCAN": -1.22, "PBEsol": -1.26, "RPBE": -0.94}, "easiest_top_over_the_lowest_state_in_the_perfect_crystal_eV": {"r²SCAN": 0.45, "PBEsol": 0.51, "RPBE": 0.49}, "easiest_direction_less_the_perfect_crystal_eV": {"r²SCAN": 0.03, "PBEsol": 0.02, "RPBE": -0.02}, "agreement": "In r²SCAN, PBEsol and RPBE the difference is within 0.05 eV of zero.", "with_the_segregation_energy_counted": {"about": "That difference plus the segregation energy is the change in the activation energy of the flux of Hf, while it's dilute and in equilibrium with the perfect crystal. A strongly bound one soon fills its sites, and then gains less.", "easiest_direction_less_the_perfect_crystal_eV": {"r²SCAN": -1.19, "PBEsol": -1.24, "RPBE": -0.96}, "agreement": "The methods agree on the sign. In r²SCAN, PBEsol and RPBE that flux has a lower activation energy along the boundary. They span 0.28 eV, or 23% of the largest."}, "log10_rates": {"about": "The common logarithm of (kT/h) exp(−E/kT), per second, with that activation energy as E. The prefactor is assumed, and entropies and correlation are left out, so it may be off by a few powers of ten.", "at_100_C": {"easiest direction": {"r²SCAN": -9.7, "PBEsol": -10.9, "RPBE": -6.4, "spread": 4.5}, "perfect crystal": {"r²SCAN": -9.4, "PBEsol": -10.7, "RPBE": -6.7, "spread": 4.0}}, "at_400_C": {"easiest direction": {"r²SCAN": 0.6, "PBEsol": -0.0, "RPBE": 2.4, "spread": 2.4}, "perfect crystal": {"r²SCAN": 0.8, "PBEsol": 0.0, "RPBE": 2.3, "spread": 2.3}}}}, "structures": {"of": "Hf in place of Cu, with one Cu vacancy, at the boundary, relaxed in r²SCAN", "cell_A": [[10.727, 0.0, 0.0], [3.5757, 7.9954, 0.0], [0.0, 0.0, 24.6857]], "boundary_at_z_A": 12.34, "symbols": "Cu Cu Cu Cu Cu Cu Cu Cu Cu Cu Cu Cu Cu Cu Cu Cu Cu Cu Cu Cu Cu Cu Cu Cu Cu Cu Cu Cu Cu Cu Cu Cu Cu Cu Cu Cu Cu Cu Cu Cu Cu Cu Cu Cu Cu Cu Cu Cu Cu Cu Cu Cu Cu Cu Cu Cu Cu Cu Cu Cu Cu Cu Cu Cu Cu Cu Cu Cu Cu Cu Cu Cu Cu Cu Cu Cu Cu Cu Cu Cu Cu Cu Cu Cu Cu Cu Cu Cu Cu Cu Cu Cu Cu Cu Cu Cu Cu Cu Cu Cu Cu Cu Cu Cu Cu Cu Cu Cu Cu Cu Cu Cu Cu Cu Cu Cu Cu Cu Cu Cu Cu Cu Cu Cu Cu Cu Cu Cu Cu Cu Cu Cu Cu Cu Cu Cu Cu Cu Cu Cu Cu Cu Cu Cu Cu Cu Cu Cu Cu Cu Cu Cu Cu Cu Cu Cu Cu Cu Cu Cu Cu Cu Cu Cu Cu Cu Cu Cu Cu Cu Cu Cu Cu Cu Cu Cu Cu Cu Hf", "lowest_form_A": [[-0.89, 3.9, 0.0], [0.89, 2.36, 1.13], [2.68, 0.77, 1.67], [2.68, 0.77, 23.01], [0.89, 2.36, 23.55], [2.68, 3.9, 0.0], [4.47, 2.36, 1.13], [6.26, 0.77, 1.67], [6.26, 0.77, 23.01], [4.47, 2.36, 23.55], [0.89, 7.9, 0.0], [2.68, 6.36, 1.13], [4.47, 4.77, 1.67], [4.47, 4.77, 23.01], [2.68, 6.36, 23.55], [6.26, 3.9, 0.0], [8.04, 2.36, 1.13], [9.83, 0.77, 1.67], [9.83, 0.77, 23.01], [8.04, 2.36, 23.55], [4.47, 7.9, 0.0], [6.26, 6.36, 1.13], [8.04, 4.77, 1.67], [8.04, 4.77, 23.01], [6.26, 6.36, 23.55], [8.04, 7.9, 0.0], [9.83, 6.36, 1.13], [11.62, 4.77, 1.67], [11.62, 4.77, 23.01], [9.83, 6.36, 23.55], [-0.89, 3.21, 2.57], [0.89, 1.57, 3.41], [0.89, 3.99, 4.18], [-0.88, 2.39, 5.0], [0.89, 0.79, 5.8], [0.9, 3.19, 6.62], [2.64, 1.59, 7.44], [0.89, -0.0, 8.24], [0.89, 2.39, 9.14], [2.57, 0.79, 9.94], [-0.85, 3.2, 10.79], [2.93, -0.15, 12.34], [0.92, -0.8, 13.82], [-0.85, 3.2, 13.9], [2.57, 0.79, 14.75], [0.89, 2.39, 15.55], [0.89, -0.01, 16.44], [2.64, 1.59, 17.25], [0.9, 3.19, 18.06], [0.89, 0.79, 18.88], [-0.88, 2.39, 19.68], [0.89, 3.99, 20.5], [0.89, 1.57, 21.27], [-0.89, 3.21, 22.11], [2.68, 3.21, 2.57], [4.47, 1.57, 3.41], [4.46, 3.98, 4.17], [2.67, 2.39, 4.99], [4.45, 0.8, 5.8], [4.45, 3.18, 6.59], [6.25, 1.6, 7.39], [4.43, 0.01, 8.18], [4.43, 2.4, 8.96], [6.25, 0.79, 9.77], [2.63, 3.2, 10.8], [4.46, 1.61, 11.21], [6.23, 0.05, 12.34], [4.46, 1.61, 13.47], [2.63, 3.2, 13.89], [6.25, 0.79, 14.92], [4.43, 2.4, 15.72], [4.43, 0.01, 16.5], [6.25, 1.6, 17.29], [4.45, 3.18, 18.1], [4.45, 0.8, 18.89], [2.67, 2.39, 19.69], [4.46, 3.98, 20.51], [4.46, 1.57, 21.27], [2.68, 3.21, 22.11], [0.89, 7.21, 2.57], [2.68, 5.57, 3.41], [2.68, 7.99, 4.17], [0.9, 6.4, 4.98], [2.68, 4.78, 5.8], [2.7, 7.2, 6.58], [4.46, 5.58, 7.39], [2.66, 3.99, 8.24], [2.7, 6.43, 8.96], [4.47, 4.76, 9.79], [0.85, 7.19, 10.6], [2.69, 5.61, 11.2], [4.5, 4.07, 12.34], [0.85, 7.19, 14.08], [4.47, 4.76, 14.9], [2.7, 6.43, 15.72], [2.66, 3.99, 16.45], [4.46, 5.58, 17.3], [2.69, 7.2, 18.11], [2.68, 4.78, 18.88], [0.9, 6.4, 19.7], [2.68, 7.99, 20.52], [2.68, 5.57, 21.27], [0.89, 7.21, 22.12], [6.26, 3.2, 2.57], [8.05, 1.58, 3.42], [8.05, 3.99, 4.18], [6.26, 2.39, 4.99], [8.06, 0.8, 5.81], [8.06, 3.19, 6.59], [9.87, 1.58, 7.44], [8.07, 0.01, 8.2], [8.08, 2.4, 8.96], [9.94, 0.78, 9.95], [6.26, 3.18, 10.66], [8.05, 1.6, 11.21], [9.6, -0.14, 12.34], [8.05, 1.6, 13.47], [6.26, 3.18, 14.03], [9.94, 0.78, 14.74], [8.08, 2.4, 15.72], [8.07, 0.01, 16.48], [9.87, 1.59, 17.24], [8.06, 3.19, 18.1], [8.06, 0.8, 18.88], [6.26, 2.39, 19.7], [8.05, 3.99, 20.51], [8.05, 1.57, 21.27], [6.26, 3.2, 22.11], [4.47, 7.2, 2.57], [6.26, 5.56, 3.41], [6.25, 7.98, 4.17], [4.47, 6.39, 4.98], [6.25, 4.78, 5.8], [6.24, 7.19, 6.57], [8.03, 5.59, 7.38], [6.25, 3.98, 8.2], [6.23, 6.42, 8.96], [8.05, 4.74, 9.76], [4.49, 7.19, 10.86], [6.29, 5.56, 11.2], [8.04, 4.05, 12.34], [6.3, 5.56, 13.48], [2.69, 5.61, 13.49], [8.05, 4.75, 14.93], [6.23, 6.42, 15.73], [6.25, 3.98, 16.48], [8.03, 5.59, 17.3], [6.24, 7.19, 18.11], [6.25, 4.78, 18.89], [4.47, 6.39, 19.71], [6.25, 7.99, 20.52], [6.26, 5.56, 21.27], [4.47, 7.2, 22.12], [8.05, 7.21, 2.57], [9.83, 5.57, 3.42], [9.83, 8.0, 4.17], [8.04, 6.39, 4.98], [9.84, 4.8, 5.81], [9.83, 7.21, 6.56], [11.63, 5.6, 7.39], [9.86, 3.98, 8.22], [9.83, 6.41, 8.91], [11.61, 4.79, 9.79], [8.05, 7.2, 10.56], [9.78, 5.64, 11.2], [11.59, 4.33, 12.34], [9.78, 5.64, 13.48], [8.05, 7.2, 14.12], [11.6, 4.79, 14.89], [9.82, 6.41, 15.77], [9.85, 3.98, 16.47], [11.63, 5.6, 17.3], [9.83, 7.21, 18.12], [9.84, 4.79, 18.88], [8.04, 6.39, 19.7], [9.83, 8.0, 20.52], [9.84, 5.57, 21.27], [8.05, 7.21, 22.12], [0.9, 1.61, 12.34]], "top_of_the_easiest_route_A": [[-0.89, 3.9, 0.0], [0.89, 2.36, 1.13], [2.68, 0.77, 1.67], [2.68, 0.77, 23.01], [0.89, 2.36, 23.55], [2.68, 3.9, 0.0], [4.47, 2.36, 1.13], [6.26, 0.77, 1.67], [6.26, 0.77, 23.01], [4.47, 2.36, 23.55], [0.89, 7.9, 0.0], [2.68, 6.36, 1.13], [4.47, 4.77, 1.67], [4.47, 4.77, 23.01], [2.68, 6.36, 23.55], [6.26, 3.9, 0.0], [8.04, 2.36, 1.13], [9.83, 0.77, 1.67], [9.83, 0.77, 23.01], [8.04, 2.36, 23.55], [4.47, 7.9, 0.0], [6.26, 6.36, 1.13], [8.04, 4.77, 1.67], [8.04, 4.77, 23.01], [6.26, 6.36, 23.55], [8.04, 7.9, 0.0], [9.83, 6.36, 1.13], [11.62, 4.77, 1.67], [11.62, 4.77, 23.01], [9.83, 6.36, 23.55], [-0.9, 3.21, 2.56], [0.88, 1.57, 3.4], [0.88, 3.99, 4.15], [-0.92, 2.4, 4.96], [0.86, 0.79, 5.77], [0.86, 3.2, 6.55], [2.64, 1.59, 7.36], [0.85, -0.0, 8.16], [0.84, 2.39, 8.88], [2.56, 0.84, 9.83], [0.52, 1.96, 11.19], [2.69, 0.07, 12.34], [0.94, 1.59, 13.42], [-0.79, 3.15, 14.21], [2.7, 0.75, 14.91], [0.97, 2.37, 15.77], [0.94, -0.04, 16.51], [2.72, 1.57, 17.33], [0.93, 3.18, 18.14], [0.92, 0.77, 18.91], [-0.87, 2.38, 19.72], [0.91, 3.98, 20.53], [0.91, 1.56, 21.28], [-0.89, 3.2, 22.12], [2.68, 3.21, 2.56], [4.46, 1.57, 3.4], [4.45, 3.98, 4.16], [2.66, 2.39, 4.96], [4.44, 0.79, 5.77], [4.44, 3.18, 6.57], [6.23, 1.59, 7.38], [4.4, -0.0, 8.16], [4.42, 2.4, 8.94], [6.19, 0.73, 9.74], [2.62, 3.19, 10.72], [4.46, 1.66, 11.21], [6.2, 0.08, 12.41], [4.46, 1.62, 13.48], [2.69, 3.21, 14.02], [6.28, 0.76, 14.91], [4.5, 2.39, 15.75], [4.49, -0.03, 16.51], [6.28, 1.56, 17.32], [4.5, 3.17, 18.13], [4.5, 0.77, 18.91], [2.7, 2.38, 19.73], [4.49, 3.98, 20.53], [4.48, 1.56, 21.28], [2.69, 3.2, 22.13], [0.89, 7.2, 2.56], [2.67, 5.56, 3.41], [2.66, 7.98, 4.15], [0.88, 6.38, 4.98], [2.66, 4.78, 5.8], [2.66, 7.18, 6.56], [4.44, 5.56, 7.37], [2.63, 3.97, 8.23], [2.69, 6.37, 8.93], [4.46, 4.74, 9.79], [0.96, 7.08, 10.53], [2.69, 5.58, 11.21], [4.49, 4.06, 12.34], [2.73, 5.62, 13.48], [0.92, 7.17, 14.05], [4.52, 4.73, 14.88], [2.73, 6.38, 15.75], [2.73, 3.97, 16.51], [4.51, 5.56, 17.31], [2.71, 7.17, 18.13], [2.71, 4.77, 18.91], [0.91, 6.38, 19.72], [2.7, 7.98, 20.53], [2.7, 5.56, 21.28], [0.9, 7.2, 22.13], [6.25, 3.21, 2.56], [8.03, 1.57, 3.4], [8.03, 3.99, 4.16], [6.24, 2.39, 4.97], [8.02, 0.79, 5.77], [8.01, 3.19, 6.58], [9.78, 1.6, 7.36], [8.02, -0.0, 8.16], [8.04, 2.44, 9.02], [9.8, 0.76, 9.74], [6.31, 3.19, 10.7], [7.93, 1.32, 11.19], [9.84, 0.04, 12.34], [8.13, 1.56, 13.49], [6.33, 3.16, 13.92], [9.91, 0.72, 14.92], [8.07, 2.37, 15.76], [8.07, -0.04, 16.5], [9.87, 1.57, 17.31], [8.06, 3.17, 18.13], [8.07, 0.77, 18.9], [6.28, 2.38, 19.72], [8.06, 3.98, 20.53], [8.06, 1.56, 21.28], [6.26, 3.2, 22.13], [4.46, 7.2, 2.56], [6.24, 5.56, 3.4], [6.24, 7.98, 4.15], [4.44, 6.38, 4.96], [6.23, 4.78, 5.78], [6.22, 7.19, 6.54], [8.0, 5.61, 7.32], [6.24, 3.99, 8.19], [6.18, 6.45, 8.93], [8.02, 4.88, 9.69], [4.44, 7.27, 10.71], [6.25, 5.61, 11.19], [6.32, 5.56, 13.45], [4.54, 7.17, 14.0], [8.09, 4.71, 14.89], [6.3, 6.36, 15.73], [6.29, 3.95, 16.48], [8.06, 5.56, 17.31], [6.28, 7.17, 18.13], [6.28, 4.77, 18.9], [4.49, 6.38, 19.72], [6.27, 7.98, 20.53], [6.27, 5.56, 21.28], [4.48, 7.2, 22.12], [8.04, 7.21, 2.55], [9.82, 5.57, 3.4], [9.82, 7.99, 4.15], [8.02, 6.4, 4.94], [9.81, 4.79, 5.78], [9.81, 7.2, 6.54], [11.6, 5.57, 7.41], [9.79, 3.99, 8.18], [9.81, 6.41, 8.88], [11.47, 4.64, 9.9], [7.92, 7.28, 10.62], [9.77, 5.91, 11.19], [11.61, 4.14, 12.41], [9.86, 5.6, 13.48], [8.06, 7.18, 14.04], [11.67, 4.77, 14.96], [9.85, 6.39, 15.76], [9.87, 3.98, 16.56], [11.65, 5.58, 17.33], [9.85, 7.17, 18.13], [9.85, 4.77, 18.92], [8.06, 6.38, 19.72], [9.85, 7.97, 20.53], [9.84, 5.56, 21.29], [8.05, 7.2, 22.12], [-1.83, 3.58, 11.83]]}, "notes_on_the_results": {"doubts": ["For Hf in place of Cu, with one Cu vacancy, at the boundary: in this narrow cell it can travel through its periodic image, by a closed row of displaced atoms or by leaving a part of itself behind, which is no lone defect's route. Such forms, and the hops whose proposed paths do so, were set aside. ", "For Hf in place of Cu, with one Cu vacancy, at the boundary: its highest hop along [1-20] moves 6 atoms at once, by 14.0 Å in all, in a cell only 8.8 Å wide, so its barrier may depend on that width."]}, "run_times": ["search for forms and paths on the learned potential PET-MAD, 24 runs (107 to 181 atoms): 2 to 3,317 s each on 8 vCPUs (AMD EPYC, AMD EPYC 9755, Intel Xeon).", "search for forms and paths on the learned potential PET-MAD, 4 runs (179 to 181 atoms): 50 to 3,268 s each on 16 vCPUs (AMD EPYC, AMD EPYC 9755, Intel Xeon).", "force constants on the learned potential PET-MAD, from which DFT's optimiser starts, 19 runs (179 to 181 atoms): 85 to 396 s each on 8 vCPUs (AMD EPYC, AMD EPYC 9755, Intel Xeon).", "r²SCAN relaxations of forms, paths and saddles in the DFT code, 24 runs (179 to 181 atoms): 12 to 210 s each on one H100.", "r²SCAN single point, with a search for lower electronic states, in the DFT code, 24 runs (107 to 181 atoms): 33 to 69 s each on one H100.", "PBEsol stresses of the perfect crystal, for its lattice, in the DFT code (1 atoms): 4 s on 16 vCPUs (AMD EPYC).", "PBEsol single point, with a search for lower electronic states, in the DFT code, 10 runs (179 to 181 atoms): 29 to 35 s each on one H100.", "RPBE stresses of the perfect crystal, for its lattice, in the DFT code (1 atoms): 5 s on 16 vCPUs (AMD EPYC).", "RPBE single point, with a search for lower electronic states, in the DFT code, 10 runs (179 to 181 atoms): 30 to 47 s each on one H100.", "r²SCAN single point, with a search for lower electronic states, in the DFT code, 2 runs (108 to 180 atoms): 371 to 819 s each on 16 vCPUs (AMD EPYC).", "PBEsol single point, with a search for lower electronic states, in the DFT code (180 atoms): 609 s on 16 vCPUs (AMD EPYC).", "RPBE single point, with a search for lower electronic states, in the DFT code (180 atoms): 500 s on 16 vCPUs (AMD EPYC).", "r²SCAN relaxations of forms, paths and saddles in the DFT code, 5 runs (107 to 108 atoms): 156 to 443 s each on 8 vCPUs (AMD EPYC 9755).", "PBEsol single point, with a search for lower electronic states, in the DFT code, 4 runs (107 to 108 atoms): 311 to 635 s each on 8 vCPUs (AMD EPYC, AMD EPYC 9755).", "RPBE single point, with a search for lower electronic states, in the DFT code, 4 runs (107 to 108 atoms): 339 to 727 s each on 8 vCPUs (AMD EPYC, AMD EPYC 9755)."]}